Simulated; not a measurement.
{"formula": "BaBiAtO6", "space_group": "P312", "property": "spin–orbit splittings at the band edges", "method": {"name": "r²SCAN with spin–orbit coupling", "program": "dft", "known_error": "In our tests on 11 semiconductors with no atom heavier than tellurium, r²SCAN's split-off energies were typically 5% under the measured ones (in Carrier and Wei, arXiv:cond-mat/0403409), while its gaps are usually too narrow, and its spin splittings have had only one test against measurement (Sakano et al., arXiv:1205.3005)."}, "notes": ["The bands, and so the gap, were made self-consistent with spin–orbit coupling, with no atom moved.", "Coordinates of k are in the reciprocal axes of the conventional cell.", "The remaining notes are on the crystal's structure and ground state.", "Nearly all the compounds of At from which the hull is built are copies of like elements' compounds, so a missing competing phase is likelier than usual.", "Spin–orbit coupling, left out unless a result names it, is strong in At. In our r²SCAN tests it raised four astatides' formation energies by 0.2 eV per At atom, lowered KAtF₄'s by as much, and narrowed the astatides' gaps by up to 0.9 eV."], "values": {"r²SCAN_gap_without_the_coupling_eV": 2.16, "r²SCAN_gap_with_the_coupling_eV": 2.16, "valence_top_at": "near k = (0.67, −0.33, 0.49)", "conduction_bottom_at": "Γ", "valence_spin_splitting_meV": 5, "conduction_spin_splitting_meV": 0, "conduction_spin_splitting_coefficient_α_eV_Å": "under 0.05"}, "structure": {"cell": {"a": 5.74, "c": 5.669}, "sites": [["Ba", "1a", 0, 0, 0], ["Bi", "1d", "1/3", "2/3", 0.5], ["At", "1f", "2/3", "1/3", 0.5], ["O", "6l", 0.007, 0.3841, 0.7067]], "relaxed_in": "r²SCAN", "starting_structure": "a guess, made by putting other elements into another crystal's structure, with its cell estimated from like compounds, by learned potentials and a fit to DFT's volumes"}, "ground_state": {"method": "r²SCAN", "program": "dft", "energy_above_hull_meV_per_atom": 32, "magnetic_order": "none"}, "notes_on_the_results": {"notes": ["Without the coupling, neither edge is a threefold level that lies clear of the other bands, so no split-off energy is given.", "Spins at the valence edge: the band's two branches lie 4.9 meV apart. The edge is a valley away from the k-points at which time reversal makes them meet, so it has no linear coefficient.", "Spins at the conduction edge: the band's two branches lie within 1 meV of each other. Near Γ they have no splitting that is linear in k, or one with a coefficient under 0.05 eV Å.", "The remaining notes are on the crystal's structure and ground state.", "Without spin–orbit coupling, a wide gap in r²SCAN of an oxide of Bi is typically within about 10% of the measured edge of absorption."]}, "run_times": {"this_property": ["r²SCAN+SOC single point with band energies (9 atoms, 4×4×4 k-mesh, with a search for the band edges over many further k-points): 95 s on 16 vCPUs (Intel Xeon)."]}}